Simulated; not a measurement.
{"formula": "NiPd6Zn2", "space_group": "P4_2/mnm", "property": "plasma frequency and Fermi velocity", "method": {"name": "r²SCAN", "program": "The DFT code and BoltzTraP2 26.3.1", "known_error": "In our tests on 28 metals, its plasma frequencies missed the measured ones by 13% in the median and were mostly too high, most of all in the magnets Fe and FeSn, at 1.7 and 2.6 times the measured."}, "notes": ["BoltzTraP2 interpolated the bands from 548 irreducible k-points. The sums over the Fermi surface are at 300 K, without spin–orbit coupling. The plasma frequency is Drude's, unscreened. All electrons are taken to have one mean free path λ, which isn't calculated. Correlations that make electrons heavier are left out.", "These are the figures of the magnetic order that is given, and can change much with that order.", "The remaining notes are on the crystal's structure and ground state.", "r²SCAN can give a metal moments that are too large, or that the real one lacks, and can choose the wrong order."], "structure": {"cell": {"a": 7.927, "c": 4.048}, "sites": [["Ni", "2a", 0, 0, 0], ["Pd", "4f", 0.3643, 0.3643, 0], ["Pd", "8i", 0.0204, 0.324, 0], ["Zn", "4g", 0.3091, 0.6909, 0]], "relaxed_in": "r²SCAN", "starting_structure": "a calculated one from the Alexandria database"}, "values": {"plasma_frequency_eV": 3.81, "rms_fermi_velocity_1e5_m_per_s": 4.47, "resistivity_times_mean_free_path_1e-16_ohm_m2": 18.3, "lowest_plasma_frequency_eV": 3.15, "highest_plasma_frequency_eV": 4.1, "resistivity_times_mean_free_path_along_best_axis_1e-16_ohm_m2": 17.8, "resistivity_times_mean_free_path_along_worst_axis_1e-16_ohm_m2": 19.6, "spin_polarisation_of_current_percent": 42}, "ground_state": {"method": "r²SCAN", "program": "dft", "energy_above_hull_meV_per_atom": 13, "magnetic_order": "ferromagnetic"}, "notes_on_the_results": {"notes": ["The plasma frequency is 4.10 eV in the ab plane and 3.15 along c, with a root mean square of 3.81.", "The resistivity times λ is 17.8 × 10⁻¹⁶ Ω m² in the ab plane and 19.6 along c, with a harmonic mean of 18.3.", "The mean plasma frequency is 3.22 eV for the majority spin and 2.05 eV for the minority spin, which add in squares. In these sums the two spins have 0.11 and 0.28 states per eV and atom, with root-mean-square velocities of 7.15 and 2.82 × 10⁵ m/s. With one relaxation time, the current's spin polarisation is 42%, in favour of the majority spin."]}, "run_times": {"this_property": ["r²SCAN single point with band energies, 11 runs (18 atoms, 350 k-points, spin-polarised): from 69 s (bands at 42 k-points) to 3.6 min (bands at 160 k-points) on 16 vCPUs (Intel Xeon), summing to 22 min.", "BoltzTraP2, band interpolation and Boltzmann transport, 4 runs (18 atoms, 24 bands): from 15 s (42 irreducible k-points) to 16 s (548 irreducible k-points) on 4 vCPUs (AMD EPYC), summing to 62 s.", "Together these used 6.0 vCPU-hours."]}}